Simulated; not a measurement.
{"formula": "Zr6RuBi2", "space_group": "P-62m", "property": "optical response and colour of a metal", "method": {"name": "r²SCAN", "program": "dft", "known_error": "In our tests on 21 metals, its reflectance near 633 nm missed the measured one by 4 percentage points in the median, but by 19 to 28 in copper, TiN and AuAl₂, and in an earlier test by 38 in VN."}, "notes": ["The spectrum is that of independent particles, without local fields or spin–orbit coupling. The free electrons' damping isn't calculated, but taken as 0.1 eV. The transitions between bands are smeared by 0.1 eV, and their lifetimes, which would smooth peaks and dips, are left out.", "A reflectance is a flat surface's at normal incidence, and the colour is that of its mirror reflection in daylight. They and ε are means over polarisations. The film is free-standing and has that mean ε, and the sunlight is AM1.5G. The sphere is far smaller than the wavelength, and a value for a range is a mean over photon energy.", "The lowest plasmon is taken as the first energy at which ε₁ rises through zero with an ε₂ under 2, or under 5 if that zero is sharp. The strongest peak of energy loss can lie far higher. Over 8 eV ε₁ often grazes zero, so the plasmon can be many eV wide, and another zero could have counted. Its energy hasn't been tested against measurement."], "values": {"unscreened_plasma_energy_of_free_electrons_eV": 2.98, "least_unscreened_plasma_energy_over_polarisations_eV": 1.88, "polarisation_of_plasmon_and_onset": "along c", "lowest_plasmon_eV": 16.73, "interband_onset_eV": null, "reflectance_percent": {"450 nm": 47, "550 nm": 51, "633 nm": 54, "650 nm": 54}, "permittivity_at_633_nm": {"ε1": 1.9, "ε2": 21}, "interband_ε2": {"0.5 eV": 63, "0.75 eV": 41, "1 eV": 32, "1.25 eV": 30, "1.5 eV": 25, "2 eV": 21, "3 eV": 15, "5 eV": 11}, "colour_CIELAB": {"L*": 77, "a*": 1, "b*": 5, "C*": 5}, "sunlight_absorbed_by_an_opaque_piece_percent": 45, "daylight_through_a_10_nm_film_percent": 24, "width_of_hyperbolic_range_eV": 0.0, "absorption_of_a_small_sphere_in_water_um2_per_um3": {"400 to 700 nm": 14, "700 to 1350 nm": 4.9}, "mean_interband_ε2_from_800_to_2500_nm": 36}, "structure": {"cell": {"a": 7.986, "c": 3.68}, "sites": [["Zr", "3f", 0.3968, 0, 0], ["Zr", "3g", 0.7575, 0, 0.5], ["Ru", "1a", 0, 0, 0], ["Bi", "2d", "1/3", "2/3", 0.5]], "relaxed_in": "r²SCAN", "starting_structure": "a calculated one, made by putting other elements into a structure from the Materials Project or the Crystallography Open Database and relaxing it with the learned potential PET-OMat"}, "ground_state": {"method": "r²SCAN", "program": "dft", "energy_above_hull_meV_per_atom": 0, "magnetic_order": "none"}, "notes_on_the_results": {"notes": ["The free electrons' plasma energy is 2.98 eV (1.9 across c and 4.4 along c). The plasmon is given for light polarised along c, where the crystal conducts best. That polarisation's ε₁ first rises through zero at 2.44 eV, but with an ε₂ of 16 that is too damped to count as a plasmon. The lowest zero that is sharp, or has little loss, is the plasmon at 16.73 eV.", "For light polarised along c, the ε₂ of the transitions between bands is already over 1 at 0.3 eV, the lowest energy that is looked at, so no onset is given. A clear window, in which it stays under 1 just above the plasmon, is looked for only where the plasmon lies under 5 eV.", "At 633 nm, by axis, ε is 3.5 + 22i across c and −1.5 + 21i along c. Depending on the polarisation, it reflects 53% across c and 56% along c, a contrast of 3 points.", "The absorption of a small sphere of it in water has no strong, clear peak between 0.5 and 5 eV, but rises to 50 μm² per μm³ by 5 eV. The sphere's plasmon needs ε₁ near −3.5 and a small ε₂.", "From 0.3 eV, the lowest energy that is looked at, to 2.43 eV, ε₁ is negative for one polarisation and positive for another, and that is the widest of several such stretches. But to count as hyperbolic it has to be larger in size than ε₂ in both, and no such range is 0.05 eV wide. Within that stretch it comes nearest at 0.32 eV, where ε is 28 + 102i across c and −154 + 143i along c."]}, "run_times": {"this_property": ["r²SCAN single point with independent-particle optics (9 atoms, 432 k-points, 93 empty bands): 30 min on 4 vCPUs (AMD EPYC)."]}}